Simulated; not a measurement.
{"formula": "Sr2PbSe3", "space_group": "Immm", "property": "relaxed structure and formation energy", "method": {"name": "r²SCAN+rVV10", "program": "dft"}, "notes": ["A learned potential took the relaxation's first steps, and DFT finished it. No distortion of lower symmetry was looked for, except any that an order of spins or orbitals brings, so the crystal may be unstable against one.", "The values with spin–orbit coupling rest on a further run, with no atom moved. All the others leave it out. In our tests on four compounds of Pb, formation energies lay 0.12 eV per atom below measured enthalpies on average without the coupling, and 0.03 below with it.", "The hull is built from a list of measured and predicted phases of these elements, in the same method. Most of those were relaxed by a learned potential and then loosely by DFT, which in a few left the potential's cell as it was.", "Without spin–orbit coupling, which lowers free atoms of Tl, Pb, Bi and Po, the cohesive energy is too high.", "A label such as Se1 counts that element's sites, in the structure's order.", "The formation energy is relative to fcc Sr (ferromagnetic in r²SCAN+rVV10, unlike the real metal; the moments lower that metal by about 8 meV per Sr atom), fcc Pb and trigonal Se.", "Our list of phases has no other structure of this formula, so none was compared.", "The gap in r²SCAN+rVV10 is typically 20 to 30% too narrow, by our tests.", "With spin–orbit coupling a gap in r²SCAN+rVV10 is usually too narrow, so it needn't be nearer the real one than the gap without."], "values": {"formation_energy_eV_per_atom": -1.81, "energy_above_hull_meV_per_atom": 8, "cohesive_energy_eV_per_atom": 4.33, "band_gap_eV": 2.3, "gap_is_direct": false, "least_direct_gap_eV": 2.35, "density_g_per_cm3": 5.71, "volume_Å3_per_atom": 30.0, "magnetic_order": "none", "formation_energy_with_spin_orbit_eV_per_atom": -1.77, "band_gap_with_spin_orbit_eV": 1.84, "least_direct_gap_with_spin_orbit_eV": 1.84, "dimensions_of_bonding": 3, "is_polar": false, "nearest_neighbours_Å": {"Pb–Se": 3.1, "Sr–Se": 3.1}, "neighbours": {"Sr": "6 Se (4 at 3.10 and 2 at 3.12 Å) [SrSe₆ octahedron]", "Pb": "6 Se (2 at 3.10 and 4 at 3.11 Å) [PbSe₆ octahedron]", "Se1": "4 Sr at 3.10 Å and 2 Pb at 3.10 Å", "Se2": "4 Sr (2 at 3.10 and 2 at 3.12 Å) and 2 Pb at 3.11 Å"}, "lowest_mixture_of_other_formulas": [{"formula": "SrPbSe2", "space_group": "P4/mmm", "share_of_atoms": 0.667, "formation_energy_eV_per_atom": -1.533, "structure_is_from": "Alexandria"}, {"formula": "SrSe", "space_group": "Fm-3m", "share_of_atoms": 0.333, "formation_energy_eV_per_atom": -2.388, "structure_is_from": "the Materials Project"}], "energy_above_that_mixture_meV_per_atom": 8}, "structure": {"cell": {"a": 4.393, "b": 6.203, "c": 13.21}, "sites": [["Sr", "4i", 0, 0, 0.3344], ["Pb", "2a", 0, 0, 0], ["Se", "2d", 0.5, 0, 0.5], ["Se", "4j", 0.5, 0, 0.1669]], "relaxed_in": "r²SCAN+rVV10", "before_relaxation": {"source": "a calculated one from the Alexandria database", "space_group": "Immm", "cell": {"a": 4.438, "b": 6.257, "c": 13.338}, "sites": [["Sr", "4i", 0, 0, 0.3343], ["Pb", "2a", 0, 0, 0], ["Se", "2d", 0.5, 0, 0.5], ["Se", "4j", 0.5, 0, 0.1671]]}}, "notes_on_the_results": {"notes": ["Through its 6 Se, Sr shares edges with 7 Sr and 5 Pb, and corners with 4 Sr (Sr–Se–Sr 179 to 180°) and 2 Pb. Through its 6 Se, Pb shares edges with 10 Sr and 2 Pb, and corners with 4 Sr and 2 Pb (Pb–Se–Pb 180°).", "The relaxed crystal is itself among the listed phases, one from Alexandria.", "No moments survive from a start with parallel spins.", "The band gap is indirect, from the zone-boundary point k = (0, 0.5, 0.5) to the zone-boundary point k = (0.5, 0.5, 0). The least direct gap lies at the zone-boundary point k = (0.5, 0.5, 0). Here k is in the reciprocal axes of the conventional cell."], "on_the_method": {"known_error": "On compounds with a large volume per atom in our tests, it missed measured formation enthalpies by 0.06 eV per atom and volumes by 1.7% on average. Its competing phases and elements may have used any of our builds. Put on one zero, their energies agreed within 0.13 meV per atom in nine of ten, but about one magnetic run in fifty ended in another state."}}, "run_times": {"relaxation_and_ground_state": ["The learned potential PET-MAD, first guess at the structure, which DFT may not use (6 atoms): 17 s on 4 vCPUs (AMD EPYC).", "r²SCAN+rVV10 single point, 3 runs (6 atoms): from 5 s (48 k-points) to 12 s (48 k-points, spin-polarised) on 4 vCPUs, summing to 24 s.", "r²SCAN+rVV10 relaxation (6 atoms, 48 k-points, 5 steps): 8 s on 4 vCPUs (AMD EPYC).", "r²SCAN+rVV10 relaxation (6 atoms, 192 k-points, 3 steps): 7 s on 16 vCPUs (AMD EPYC).", "r²SCAN+rVV10 single point with band energies, 2 runs (6 atoms, 48 k-points): 8 s (bands at 29 k-points) and 12 s (bands at 78 k-points) on 4 vCPUs (AMD EPYC).", "r²SCAN+rVV10+SOC single point with band energies (6 atoms, 48 k-points, bands at 9 k-points): 20 s on 4 vCPUs (Intel Xeon).", "r²SCAN+rVV10+SOC single point with band energies (6 atoms, 48 k-points, with a search for the band edges over many further k-points): 7 s on 16 vCPUs (AMD EPYC).", "Together these used 9.7 vCPU-minutes."]}}